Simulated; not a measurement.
{"formula": "Ta2Ru3Si2", "space_group": "R3m", "property": "Bader charges", "method": {"name": "r²SCAN, with Bader's analysis of the density", "program": "our DFT code", "known_error": "In our tests on over 100 crystals, our DFT code's and VASP's mean charges of an element differed by 0.01 e in the median, and by about 0.3 e at most, in perchlorates, where our DFT code's match a calculation with all the electrons."}, "notes": ["Sites are numbered by element in the order of the structure's list, and are given only where an element's atoms differ by 0.05 e or more.", "A Bader charge is not an oxidation state: in a salt it's usually smaller, and in an alloy it also counts how the atoms share the space.", "Our own script averages the atoms' charges, and gives any maximum of the density on a bond between two like atoms of a non-metal or metalloid to those atoms.", "The values leave out spin–orbit coupling.", "The remaining notes are on the crystal's structure and ground state.", "In an intermetallic compound, boride, carbide or silicide of a transition metal, the gap in r²SCAN can be too wide as well as too narrow."], "structure": {"cell": {"a": 4.236, "c": 20.674}, "sites": [["Ta", "3a", 0, 0, 0], ["Ta", "3a", 0, 0, 0.4897], ["Ru", "3a", 0, 0, 0.1219], ["Ru", "3a", 0, 0, 0.619], ["Ru", "3a", 0, 0, 0.8715], ["Si", "3a", 0, 0, 0.2512], ["Si", "3a", 0, 0, 0.7413]], "relaxed_in": "r²SCAN", "starting_structure": "a calculated one from the Open Quantum Materials Database"}, "values": {"mean_charges_e": {"Ta": 1.46, "Ru": -1.02, "Si": 0.06}, "charges_of_unlike_sites_e": {"Ta1": 1.49, "Ta2": 1.43, "Ru1": -1.18, "Ru2": -1.16, "Ru3": -0.71, "Si1": 0.19, "Si2": -0.07}, "mean_basin_volumes_Å3": {"Ta": 13.3, "Ru": 17.3, "Si": 14.4}}, "ground_state": {"method": "r²SCAN", "program": "our DFT code", "energy_above_hull_meV_per_atom": 28, "magnetic_order": "none"}, "run_times": {"this_property": ["Our DFT code, r²SCAN single point with Bader charges (7 atoms, 392 k-points): 33 s on 4 vCPUs (AMD EPYC)."]}}